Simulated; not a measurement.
{"formula": "LiF", "space_group": "Fm-3m", "property": "relaxed structure and ground state", "method": {"name": "r²SCAN", "program": "dft", "in_general": "The crystal is relaxed with density functional theory in a plane-wave PAW code, using r²SCAN, a meta-GGA functional, with spin. DFT starts from a learned potential's guess (PET-MAD or PET-OMat) where that lies near the starting structure, and from the starting structure too where the guess goes far. A few collinear magnetic orders are tried wherever a moment survives, and the relaxation keeps the starting symmetry unless such an order lowers it. All this is at 0 K, for perfectly ordered crystals, without zero-point energy, spin–orbit coupling, a Hubbard U or long-range dispersion forces."}, "structure": {"cell": {"a": 3.99}, "sites": [["Li", "4a", 0, 0, 0], ["F", "4b", 0.5, 0.5, 0.5]], "relaxed_in": "r²SCAN", "starting_structure": "a measured one from the Crystallography Open Database", "before_relaxation": {"space_group": "Fm-3m", "cell": {"a": 4.028}, "sites": [["Li", "4a", 0, 0, 0], ["F", "4b", 0.5, 0.5, 0.5]]}}, "values": {"volume_Å3_per_atom": 7.94, "density_g_per_cm3": 2.71, "formation_energy_eV_per_atom": -3.171, "cohesive_energy_eV_per_atom": 4.4, "band_gap_eV": 10.33, "least_direct_gap_eV": 10.33, "magnetic_order": "none"}, "measured": ["Measured at an unlisted temperature: a = 4.028 Å (Ott, Zeitschrift für Kristallographie, 1926; COD 1010990). Cells that old were often given in kX units, and so may be 0.2% too short. The relaxed volume is 2.8% smaller."], "notes_on_the_results": {"notes": ["Relaxed LiF: space group Fm-3m, 2 atoms in the primitive cell, 7.94 Å³ per atom, 2.71 g/cm³", "Neighbours: Li has 6 F at 1.99 Å [LiF₆ octahedron]. F has 6 Li at 1.99 Å. The shortest Li–Li distance is 2.82 Å.", "Formation energy: −3.171 eV per atom, from bcc Li (space group Im-3m) and F₂ molecules.", "Cohesive energy: 4.40 eV per atom, from free atoms. The elements' own are Li 1.58, F 0.88.", "Magnetism: no moments survive from a start with parallel spins.", "Band gap (r²SCAN): 10.33 eV, direct, at Γ."]}, "run_times": {"this_calculation": ["r²SCAN single point, 2 runs (2 atoms): 1 s (8×8×8 k-mesh, spin-polarised) and 1 s (13×13×13 k-mesh) on 4 vCPUs (Intel Xeon).", "r²SCAN relaxation (2 atoms, 8×8×8 k-mesh, 4 steps): 2 s on 4 vCPUs (Intel Xeon).", "r²SCAN single point with band energies, 2 runs (2 atoms, 8×8×8 k-mesh): 1 s (bands at 132 k-points) and 1 s (bands at 9 k-points) on 4 vCPUs (Intel Xeon).", "Together these used 24 vCPU-seconds."]}}